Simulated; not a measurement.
{"formula": "MnSn(BO3)2", "space_group": "R-3", "property": "electric field gradients and quadrupole couplings", "method": {"name": "r²SCAN+U (U = 1.7 eV on Mn)", "program": "dft", "known_error": "In our tests on 74 crystals, none a known magnet or with a U, 83 quadrupole couplings lay typically 10% from the measured ones, but small ones can be far off, and in four salts with nearly degenerate d orbitals Fe's Mössbauer splittings were mostly 1.6 to 3 times too large."}, "notes": ["The gradients are for atoms at rest. Vzz is the tensor's principal value of largest size. A coupling is the size of eQVzz/h, for the isotope's tabulated quadrupole moment Q (Stone, IAEA, INDC(NDS)-0833, 2021).", "Spin–orbit coupling is left out, which can move the gradients at and beside Sn. In our tests it moved some heavy elements' by next to nothing, and Bi's in Bi₂Se₃ by over half.", "The gradients are those of the magnetic state, whose order, uneven filling of the orbitals or slight distortion can give a site a gradient or an asymmetry that the structure's symmetry forbids. Where it makes a site's atoms differ, the largest is given. An NQR line leaves out the hyperfine field of that order, which would split it.", "The remaining notes are on the crystal's structure and ground state.", "In our tests on oxides of divalent Mn or Ni, the gap in r²SCAN with a U was mostly too narrow, by up to 1.8 eV.", "r²SCAN+U can choose the wrong magnetic order, or give one to a crystal that really has none."], "structure": {"cell": {"a": 4.783, "c": 15.339}, "sites": [["Mn", "3a", 0, 0, 0], ["Sn", "3b", 0, 0, 0.5], ["B", "6c", 0, 0, 0.2449], ["O", "18f", 0.0132, 0.2942, 0.2459]], "relaxed_in": "r²SCAN+U (U = 1.7 eV on Mn)", "starting_structure": "a measured one from the Crystallography Open Database"}, "values": {"sites": {"Mn": {"Vzz_1e21_V_per_m2": -2.05, "asymmetry": 0.0, "isotope": "55Mn", "quadrupole_coupling_size_MHz": 16.4, "highest_NQR_line_MHz": 4.91}, "Sn": {"Vzz_1e21_V_per_m2": -1.73, "asymmetry": 0.0}, "B": {"Vzz_1e21_V_per_m2": 2.76, "asymmetry": 0.0, "Vzz_axis": "along c", "isotope": "11B", "quadrupole_coupling_size_MHz": 2.71, "highest_NQR_line_MHz": 1.36}, "O": {"Vzz_1e21_V_per_m2": -8.25, "asymmetry": 0.69, "isotope": "17O", "quadrupole_coupling_size_MHz": 5.1, "highest_NQR_line_MHz": 1.42}}}, "ground_state": {"method": "r²SCAN+U", "program": "dft", "energy_above_hull_meV_per_atom": 0, "magnetic_order": "antiferromagnetic"}, "notes_on_the_results": {"notes": ["By Löwdin's projections, B's p orbital along the axis of Vzz holds 0.51 electrons, and the two across it 0.64 each on average. These counts move charge from anions to cations, so they compare only between sites with like neighbours, and to about 0.03 electron. So small an imbalance says little about the gradient."]}, "run_times": {"this_property": ["r²SCAN+U single point with electric field gradients (20 atoms, 216 k-points, spin-polarised): 25 s on 16 vCPUs (AMD EPYC).", "r²SCAN+U single point (20 atoms, 216 k-points, spin-polarised): 51 s on 16 vCPUs (Intel Xeon).", "Together these used 20 vCPU-minutes."]}}